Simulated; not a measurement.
{"formula": "Ca8Ag2In", "space_group": "Cm", "property": "Bader charges", "method": {"name": "r²SCAN, with Bader's analysis of the density", "program": "our DFT code", "known_error": "In our tests on over 100 crystals, our DFT code's and VASP's mean charges of an element differed by 0.01 e in the median, and by about 0.3 e at most, in perchlorates, where our DFT code's match a calculation with all the electrons."}, "notes": ["Sites are numbered by element in the order of the structure's list, and are given only where an element's atoms differ by 0.05 e or more.", "A Bader charge is not an oxidation state: in a salt it's usually smaller, and in an alloy it also counts how the atoms share the space.", "Our own script averages the atoms' charges, and gives any maximum of the density on a bond between two like atoms of a non-metal or metalloid to those atoms.", "Electrons between the atoms, as in an electride, count as an atom's unless the density has a maximum there."], "structure": {"cell": {"a": 19.027, "b": 5.329, "c": 7.467, "beta": 107.08}, "sites": [["Ca", "2a", 0, 0, 0], ["Ca", "2a", 0.0577, 0, 0.5784], ["Ca", "2a", 0.2336, 0, 0.0762], ["Ca", "2a", 0.3681, 0, 0.812], ["Ca", "2a", 0.4345, 0, 0.3306], ["Ca", "2a", 0.6252, 0, 0.2268], ["Ca", "2a", 0.6968, 0, 0.7416], ["Ca", "2a", 0.8235, 0, 0.4552], ["Ag", "2a", 0.5322, 0, 0.7872], ["Ag", "2a", 0.8469, 0, 0.0659], ["In", "2a", 0.2136, 0, 0.4851]], "relaxed_in": "r²SCAN", "starting_structure": "a calculated one from the Alexandria database"}, "values": {"mean_charges_e": {"Ca": 1.16, "Ag": -3.07, "In": -3.14}, "charges_of_unlike_sites_e": {"Ca1": 1.16, "Ca2": 1.18, "Ca3": 1.15, "Ca4": 1.22, "Ca5": 1.01, "Ca6": 1.16, "Ca7": 1.24, "Ca8": 1.17, "Ag1": -3.13, "Ag2": -3.01}, "mean_basin_volumes_Å3": {"Ca": 20.0, "Ag": 66.6, "In": 68.5}}, "ground_state": {"method": "r²SCAN", "program": "our DFT code", "energy_above_hull_meV_per_atom": 45, "magnetic_order": "none"}, "run_times": {"this_property": ["Our DFT code, r²SCAN single point with Bader charges (11 atoms, 240 k-points): 23 s on 16 vCPUs (AMD EPYC)."]}}